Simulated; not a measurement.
{"formula": "Y6VBi2", "space_group": "P-62m", "property": "Bader charges", "method": {"name": "r²SCAN+rVV10, with Bader's analysis of the density", "program": "our DFT code", "known_error": "In our tests on over 100 crystals, our DFT code's and VASP's mean charges of an element differed by 0.01 e in the median, and by about 0.3 e at most, in perchlorates, where our DFT code's match a calculation with all the electrons."}, "notes": ["Sites are numbered by element in the order of the structure's list, and are given only where an element's atoms differ by 0.05 e or more.", "A Bader charge is not an oxidation state: in a salt it's usually smaller, and in an alloy it also counts how the atoms share the space.", "Our own script averages the atoms' charges, and gives any maximum of the density on a bond between two like atoms of a non-metal or metalloid to those atoms.", "Electrons between the atoms, as in an electride, count as an atom's unless the density has a maximum there.", "The values leave out spin–orbit coupling.", "The remaining notes are on the crystal's structure and ground state.", "r²SCAN+rVV10 can give a metal moments that are too large, or that the real one lacks, and can choose the wrong order."], "structure": {"cell": {"a": 8.372, "c": 4.311}, "sites": [["Y", "3f", 0.4028, 0, 0], ["Y", "3g", 0.7565, 0, 0.5], ["V", "1a", 0, 0, 0], ["Bi", "2d", "1/3", "2/3", 0.5]], "relaxed_in": "r²SCAN+rVV10", "starting_structure": "a calculated one from the Alexandria database"}, "values": {"mean_charges_e": {"Y": 1.18, "V": -2.89, "Bi": -2.09}, "charges_of_unlike_sites_e": {"Y1": 1.28, "Y2": 1.08}, "mean_basin_volumes_Å3": {"Y": 21.4, "V": 43.0, "Bi": 45.1}}, "ground_state": {"method": "r²SCAN+rVV10", "program": "our DFT code", "energy_above_hull_meV_per_atom": 15, "magnetic_order": "ferrimagnetic"}, "run_times": {"this_property": ["Our DFT code, r²SCAN+rVV10 single point with Bader charges (9 atoms, 432 k-points, spin-polarised): 38 s on 16 vCPUs (AMD EPYC)."]}}